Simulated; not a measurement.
{"formula": "InSb", "space_group": "F-43m", "property": "a dopant's or impurity's charge states, levels and formation energy", "of": {"defect": "Sn on Sb's site"}, "series": ["Guests on Sb's site in InSb (F-43m)", "Sn on Sb's site in different crystals"], "results": {"r²SCAN+rVV10": {"method": {"name": "r²SCAN+rVV10 supercell at one k-point, searched from several starting structures in PBEsol, corrected for its size, and set against HSE06's band edges, with the energies of the states that are stable or nearly so from a larger supercell of 128 atoms at four k-points", "program": "VASP 6.6.1 for the supercells and the alignment of the band edges, and our DFT code for the host's permittivities, gap in HSE06 and competing phases, with our own scripts for the search, the relaxations and the size correction", "known_error": "As it's run here, 23 levels of single acceptors were 0.20 eV from measured ones on average, or 48% of their mean depth, and mostly too deep. It gave no value for 1 more, which may be the harder ones. For impurities of all sorts it missed our pass mark in Ge, since it lacked over a fifth of the levels and it often mistook the change from one guest to another: 29 levels were 24% of the gap off on average, and mostly too high. The tests of the method as it's run here weren't blind: the calculation, and our rules for which values count, were refined after results on those cases had been seen, though nothing was fitted to them. With earlier builds and no larger supercell, a blind test missed our pass mark on 15 acceptors, whose depths were 0.20 eV from measured ones on average (75% of the mean depth), and mostly too large. Formation energies were checked only for 8 interstitial 3d metals in Si, and were 0.43 eV (16%) from measured ones on average, and mostly too low.", "formation_energies": "They are VASP's, all raised by 0.01 eV, which is our DFT code's difference from it on single points at a charge of −1, each with its own elements. That is because VASP's PAW files here are lighter."}, "values": {"host_band_gap_in_HSE06_eV": 0.36, "stable_charges": [0, -1], "transition_levels": [{"charges": "0/-1", "above_valence_band_eV": 0.07, "below_conduction_band_eV": 0.29, "kind": "probably a shallow acceptor"}], "formation_energy_with_fermi_level_at_valence_band_top_eV": {"0": 0.64, "-1": 0.71}, "formation_energy_with_fermi_level_in_mid_gap_eV": 0.53, "growth_for_these_energies": {"favours_the_defect": "most", "chemical_potentials_from_elements_at_0_K_eV": {"Sn": 0.0, "Sb": -0.41}, "in_equilibrium_with": ["elemental In", "elemental Sn"]}, "unpaired_electrons": {"0": 1, "-1": 0}}, "bader_charges": {"method": "Bader's partition of r²SCAN+rVV10's density in our DFT code, on VASP's structures and spins, in units of e. They are usually much smaller than formal charges.", "by_the_cell's_charge": {"0": {"guest": -0.21, "atom_that_it_replaces": -0.53, "nearest_neighbours": [{"element": "In", "count": 4, "mean_charge": 0.43, "in_the_perfect_crystal": 0.53}]}, "−1": {"atom_that_it_replaces": -0.53, "nearest_neighbours": [{"element": "In", "count": 4, "mean_charge": 0.42, "in_the_perfect_crystal": 0.53}]}}}, "second_code": {"method": "Our DFT code repeated the stable states in r²SCAN+rVV10 as single points on VASP's structures and spins, with its own PAW files and its own energies of the elements. It then searched each for a lower electronic state, with the spin free and the atoms held. The structures, the band edges, any change in a larger supercell and any hydrogen-like estimate are taken from the first calculation, so those aren't checked.", "levels_above_valence_band": {"(0/−1)": {"VASP_eV": 0.07, "dft_eV": 0.07, "difference_as_percent_of_the_gap": 0.0}}, "formation_energy_from_the_elements_in_mid_gap": {"VASP_eV": 0.93, "dft_eV": 0.94, "difference_as_percent": 1.1}, "search_by_charge": {"0": "It found no state more than 0.05 eV lower.", "−1": "It found no state more than 0.05 eV lower."}}}, "HSE06": {"method": {"name": "HSE06 supercell at one k-point, with the atoms relaxed from where r²SCAN+rVV10 left them after a search in PBEsol, and corrected for its size, with r²SCAN+rVV10's changes of energy in a larger supercell of 128 atoms at four k-points", "program": "Our DFT code, after the semilocal runs in VASP 6.6.1, with our own scripts for the search, the relaxations and the size correction", "known_error": "As it's run here, 22 levels of single acceptors were 0.12 eV from measured ones on average, or 29% of their mean depth. It gave no value for 2 more, which may be the harder ones. For impurities of all sorts it missed our pass mark in Ge, since it lacked over a fifth of the levels and it often mistook the change from one guest to another: 30 levels were 24% of the gap off on average, and mostly too high. The tests of the method as it's run here weren't blind: the calculation, and our rules for which values count, were refined after results on those cases had been seen, though nothing was fitted to them."}, "values": {"host_band_gap_eV": 0.36, "stable_charges": [0, -1], "transition_levels": [{"charges": "0/-1", "above_valence_band_eV": 0.1, "below_conduction_band_eV": 0.27, "doubt": "Its hole may be widely spread, which in so small a cell makes it too deep"}]}}, "DD-RSH-CAM": {"method": {"name": "DD-RSH-CAM supercell at one k-point, with the atoms relaxed from where r²SCAN+rVV10 left them after a search in PBEsol, and corrected for its size, with r²SCAN+rVV10's changes of energy in a larger supercell of 128 atoms at four k-points", "program": "Our DFT code, after the semilocal runs in VASP 6.6.1, with our own scripts for the search, the relaxations and the size correction", "known_error": "As it's run here, 20 levels of single acceptors were 0.53 eV from measured ones on average, or 122% of their mean depth, and mostly too deep. We count that as a miss. It gave no value for 4 more, which may be the harder ones. For impurities of all sorts it missed our pass mark in Ge, since it lacked over a fifth of the levels and it often mistook the change from one guest to another: 30 levels were 23% of the gap off on average, and mostly too high. The tests of the method as it's run here weren't blind: the calculation, and our rules for which values count, were refined after results on those cases had been seen, though nothing was fitted to them."}, "values": {"host_band_gap_eV": 0.44, "stable_charges": [0, -1], "transition_levels": [{"charges": "0/-1", "above_valence_band_eV": 0.15, "below_conduction_band_eV": 0.28, "doubt": "Its hole may be widely spread, which in so small a cell makes it too deep"}]}}}, "formation_energy_from_the_elements_in_mid_gap": {"about": "The guest comes from its element at 0 K, and any atom that it replaces returns to its own, so no compound limits their chemical potentials. The Fermi level is in the middle of HSE06's gap, and each method has its own lowest charge there. The elements have r²SCAN's structures and magnetic orders in each method, but for weak moments and moves worth under 0.05 eV, and any change that r²SCAN found in a larger supercell is added in each. Unless it's noted otherwise, the r²SCAN and rev-vdW-DF2 values are VASP's, shifted by our DFT code's difference from it on single points in r²SCAN. The HSE06 value comes from the same code and supercells as its levels, with no dispersion forces. The rev-vdW-DF2 value comes from single points in VASP on r²SCAN's structures and spins, at each charge within 0.5 eV of the lowest in r²SCAN. HSE06's and rev-vdW-DF2's formation energies haven't been checked against measurements.", "r²SCAN+rVV10": {"program": "VASP, shifted towards our DFT code", "charge": -1, "energy_eV": 0.94}, "HSE06": {"program": "our DFT code", "charge": -1, "energy_eV": 0.99, "by_charge_with_fermi_level_at_valence_band_top_eV": {"0": 1.07, "−1": 1.17}}, "rev-vdW-DF2": {"program": "VASP, shifted towards our DFT code", "charge": -1, "energy_eV": 0.74}, "agreement": {"on_the_sign": "they agree", "spread_eV": 0.25, "spread_as_percent_of_the_mean_size": 28}}, "explaining_quantities": {"about": "These are for the first supercell, and the charges that came out stable, except those whose energy is only an estimate. Each functional relaxes from the last one's structure, and stops once it's predicted to gain under 8 meV more (16 in r²SCAN, after its first step), so distances may be a few hundredths of an Å off its own minimum, or still the last one's. One k-point can split bonds that should be equal, by as much as 6% for a soft centre in a narrow gap, and so a splitting of that size doesn't show a real distortion. A guest's move off its site may be false too. Orbitals are Kohn–Sham ones at the supercell's one k-point, which misses the band edges, and count from that functional's own valence-band top with no correction for the cell's charge, so they aren't transition levels. The nearest atoms needn't all be bonded.", "host_band_edges_on_r²SCAN+rVV10's_structure_with_the_mean_potentials_aligned": {"r²SCAN+rVV10": {"valence_band_top_eV": 0.0, "conduction_band_bottom_eV": 0.11}, "HSE06": {"valence_band_top_eV": -0.2, "conduction_band_bottom_eV": 0.16}}, "host_static_permittivity_in_HSE06_principal_values": [16.0, 16.0, 16.0], "r²SCAN+rVV10": {"moments_and_shares": "within VASP's atomic spheres", "nearest_atoms_of_the_replaced_atom_Å": {"In": [2.82, 2.82, 2.82, 2.82]}, "by_charge": {"0": {"no_atom_moved_in_this_functional": true, "nearest_atoms_Å": {"In": [2.75, 2.75, 2.77, 2.78]}, "guest_off_its_site_Å": 0.01, "largest_move_of_a_host_atom_Å": 0.08, "the_cell's_moment_μB": 1, "moment_on_the_guest_μB": 0.06, "highest_filled_orbital": {"eV": -0.03, "percent_on_the_guest": 7}, "lowest_empty_orbital": {"eV": 0.08, "percent_on_the_guest": 9}}, "-1": {"no_atom_moved_in_this_functional": true, "nearest_atoms_Å": {"In": [2.74, 2.74, 2.75, 2.75]}, "guest_off_its_site_Å": 0.02, "largest_move_of_a_host_atom_Å": 0.09, "the_cell's_moment_μB": 0, "highest_filled_orbital": {"eV": 0.0, "percent_on_the_guest": 8}, "lowest_empty_orbital": {"eV": 1.24, "percent_on_the_guest": 1}}}}, "HSE06": {"moments_and_shares": "Hirshfeld's and Voronoi's, in our DFT code", "nearest_atoms_of_the_replaced_atom_Å": {"In": [2.82, 2.82, 2.82, 2.82]}, "by_charge": {"0": {"nearest_atoms_Å": {"In": [2.76, 2.76, 2.8, 2.8]}, "guest_off_its_site_Å": 0.0, "largest_move_of_a_host_atom_Å": 0.06, "the_cell's_moment_μB": 1, "moment_on_the_guest_μB": 0.12, "highest_filled_orbital": {"eV": -0.07, "percent_on_the_guest": 6}, "lowest_empty_orbital": {"eV": 0.18, "percent_on_the_guest": 10}}, "-1": {"no_atom_moved_in_this_functional": true, "nearest_atoms_Å": {"In": [2.74, 2.74, 2.75, 2.75]}, "guest_off_its_site_Å": 0.02, "largest_move_of_a_host_atom_Å": 0.09, "the_cell's_moment_μB": 0, "highest_filled_orbital": {"eV": -0.05, "percent_on_the_guest": 7}, "lowest_empty_orbital": {"eV": 1.59, "percent_on_the_guest": 1}}}}, "DD-RSH-CAM": {"moments_and_shares": "Hirshfeld's and Voronoi's, in our DFT code", "nearest_atoms_of_the_replaced_atom_Å": {"In": [2.82, 2.82, 2.82, 2.82]}, "by_charge": {"0": {"nearest_atoms_Å": {"In": [2.76, 2.76, 2.8, 2.8]}, "guest_off_its_site_Å": 0.0, "largest_move_of_a_host_atom_Å": 0.06, "the_cell's_moment_μB": 1, "moment_on_the_guest_μB": 0.11, "highest_filled_orbital": {"eV": -0.05, "percent_on_the_guest": 7}, "lowest_empty_orbital": {"eV": 0.27, "percent_on_the_guest": 10}}, "-1": {"no_atom_moved_in_this_functional": true, "nearest_atoms_Å": {"In": [2.74, 2.74, 2.75, 2.75]}, "guest_off_its_site_Å": 0.02, "largest_move_of_a_host_atom_Å": 0.09, "the_cell's_moment_μB": 0, "highest_filled_orbital": {"eV": -0.03, "percent_on_the_guest": 7}, "lowest_empty_orbital": {"eV": 1.6, "percent_on_the_guest": 1}}}}}, "structure": {"host": {"relaxed_in": "r²SCAN+rVV10", "relaxed_by": "our DFT code", "cell": {"a": 6.521}, "sites": [["In", "4a", 0, 0, 0], ["Sb", "4c", 0.25, 0.25, 0.25]], "starting_structure": "a measured one from the Crystallography Open Database"}, "defect_in_r²SCAN+rVV10": {"supercell_vectors_Å": [[9.781, 0.0, -9.781], [0.0, 9.781, -9.781], [9.781, 9.781, 0.0]], "the_16_nearest_atoms_from_the_guest_by_charge_Å": {"0": [["In", -1.58, -1.59, -1.58], ["In", 1.58, -1.59, 1.58], ["In", 1.6, 1.61, -1.6], ["In", -1.61, 1.6, 1.6], ["Sb", 3.25, -0.03, 3.25], ["Sb", -0.02, 3.25, 3.25], ["Sb", 3.25, 3.25, -0.02], ["Sb", -3.25, -0.03, -3.25], ["Sb", 0.01, 3.25, -3.26], ["Sb", -3.26, 3.25, 0.01], ["Sb", 3.25, -0.01, -3.26], ["Sb", -3.26, -0.01, 3.26], ["Sb", 0.01, -3.27, 3.26], ["Sb", 3.26, -3.27, 0.01], ["Sb", -3.26, -3.26, -0.02], ["Sb", -0.02, -3.27, -3.26]], "-1": [["In", -1.61, 1.56, 1.59], ["In", 1.59, 1.57, -1.6], ["In", -1.58, -1.61, -1.58], ["In", 1.58, -1.61, 1.58], ["Sb", -0.03, 3.23, 3.24], ["Sb", 3.25, 3.24, -0.03], ["Sb", 3.25, -0.04, 3.24], ["Sb", 0.01, 3.24, -3.26], ["Sb", -3.26, 3.24, 0.01], ["Sb", -3.25, -0.05, -3.25], ["Sb", 3.25, 0.0, -3.27], ["Sb", 0.01, -3.27, 3.25], ["Sb", 3.25, -3.27, 0.01], ["Sb", -3.27, -0.01, 3.26], ["Sb", -3.26, -3.27, -0.02], ["Sb", -0.02, -3.27, -3.26]]}}}, "notes": {"on all the methods": ["Charges from +1 to −1 were calculated, in a supercell of 54 atoms whose images lie 13.8 Å apart. There, at one mean-value k-point, away from Γ, VASP relaxed 16 defect structures with PBEsol, and then, with r²SCAN+rVV10, the best at each charge that the defect held. A relaxation stops, often at its first step in the second functional, once it is predicted to gain under 4 meV more in the first or 8 meV in the second (16 after its first step), and that gain is counted. One that runs out of steps may have up to 50 meV left. The size correction (after Kumagai and Oba) uses a static permittivity of 16.0, from our DFT code's perturbation theory with HSE06. That permittivity may not be converged. Of the structures in PBEsol, 8 began from random distortions, at charges of 0 and −1. Where PBEsol left other forms near the best there, the lowest few were relaxed in r²SCAN+rVV10 too. That stage found no clearly lower state that is counted.", "Only the nearest neighbours are listed, so longer bonds may be left out.", "Every value leaves out spin–orbit coupling.", "The host was relaxed with its symmetry kept. On a coarser k-mesh that both codes took, VASP's gap with the supercell's PAW files differs from our DFT code's in HSE06 by +0.021 eV (+5.8%), and in DD-RSH-CAM by +0.098 eV (+22.5%). The conduction-band bottom is set by our DFT code's gap, so depths below it from VASP's cells would change by as much against VASP's own.", "DD-RSH-CAM's share of exact exchange comes from the electronic permittivity in HSE06, since r²SCAN nearly closes the gap, and wasn't made self-consistent. Fitted to the screening in the random-phase approximation on r²SCAN's bands, its inverse range is 1.12 Å⁻¹.", "Spin–orbit coupling closes the host's gap in r²SCAN, or nearly does, and may invert its bands, so that gap's change may understate how far the edges move.", "The search can still miss a lower structure. In 91 settled defects of a random sample, twelve further random starting structures at each charge that they held lowered the least energy at some Fermi level by over 0.1 eV in 11, in r²SCAN's first supercell. The median of those falls was 0.4 eV (17% of the gap), and the largest 1.9 eV. Counting unstable charges too, 27 of 424 states fell by over 0.1 eV. This record's values include no such further random structures.", "To scale any error here, 0.1 eV is 28% of this crystal's gap in HSE06. The tests and other runs of ours that the methods' notes cite mostly used earlier builds of the programs."], "on r²SCAN+rVV10": ["Aligned by the mean electrostatic potential, HSE06's valence-band top lies 0.20 eV below r²SCAN+rVV10's, and its conduction-band bottom 0.05 eV above r²SCAN+rVV10's, whose gap is 0.11 eV with the supercell's settings. Spin–orbit coupling is left out, and may narrow that gap by up to a few tenths of an eV. Unless it is said below, a deep level stays put while those edges move, so its depth changes by that edge's shift.", "With r²SCAN+rVV10, VASP also relaxed the states that are stable or nearly so in a larger supercell, of 128 atoms whose images lie 18.4 Å apart, and corrected them likewise. That changed their energies by +0.03 eV at 0 and −0.01 eV at −1. In that cell they and the perfect crystal were last relaxed with four k-points in place of one, which by itself changed their energies by up to 0.01 eV, except that a state with a trapped or a widely spread carrier kept one, and takes that change from a state without it. The results include those changes, while the structures are the first cell's. Any other charge takes the change of the nearest one that was repeated. Counting from the valence-band top, the first cell alone gave (0/−1) at 0.11 eV.", "At a charge of 0 the hole has a wide orbital made of the band's own states, so that hole's energy is counted from the valence-band top, and moves with it from r²SCAN to HSE06.", "At a charge of −1, it has 4 In at 2.75 Å, where Sb had 4 In at 2.82 Å. At a charge of 0, with one unpaired electron, it has 4 In at 2.75 to 2.78 Å, where Sb had 4 In at 2.82 Å.", "The level (0/−1) is probably shallow, since nearly all of its depth is the correction for the cell's size.", "The chemical potentials rest on energies at 0 K in r²SCAN+rVV10, by our DFT code, of the elements, the host and any competing phases, each relaxed within its symmetry and searched for lower magnetic states in small cells. Those phases were picked from lists of known and predicted crystals by earlier calculations and learned potentials' estimates, so one may have been missed. Unmeasured cells that seem to be only the host with a little of the guest weren't counted."], "on HSE06": ["Our DFT code then relaxed the perfect cell and two of the defect's structures in HSE06, on the same lattice but without dispersion forces. The perfect cell's atoms hardly moved. The valence-band top is the perfect cell's highest level, moved by HSE06's step from its k-point to the true top, and the gap of 0.4 eV is HSE06's by our DFT code. Spin–orbit coupling is left out, and may narrow that gap by up to a few tenths of an eV.", "A carrier is widely spread in the hybrid. In so small a cell such a hole's exchange with itself and the size correction tend to make its level too deep, and it may really be shallow.", "At each structure's end our DFT code searched for a lower electronic state, with the net spin free. The atoms were held in that search, so it can miss a state that is lower only once they have moved. For the states that count it found none more than 0.03 eV lower.", "With r²SCAN+rVV10, VASP also relaxed the states that are stable or nearly so in a larger supercell, of 128 atoms whose images lie 18.4 Å apart, and corrected them likewise. That changed their energies by +0.03 eV at 0 and −0.01 eV at −1. In that cell they and the perfect crystal were last relaxed with four k-points in place of one, which by itself changed their energies by up to 0.01 eV, except that a state with a trapped or a widely spread carrier kept one, and takes that change from a state without it. HSE06 wasn't run in that cell, and its energies at those charges are given the same changes. Any other charge takes the change of the nearest one that was repeated.", "As the Fermi level rises through the gap, the defect's charge goes from 0 to −1. (0/−1) lies 0.10 eV above the valence-band top and 0.27 eV below the conduction-band bottom. No positive state was found to be stable in the gap.", "Counting from the valence-band top, the study from r²SCAN+rVV10's energies, in the same gap, has (0/−1) at 0.07 eV.", "At a charge of −1, it has 4 In at 2.75 Å, where Sb had 4 In at 2.82 Å. At a charge of 0, with one unpaired electron, it has 4 In at 2.76 to 2.80 Å, where Sb had 4 In at 2.82 Å.", "The defect's own relaxation in HSE06 gained 0.01 eV at 0 and 0.00 eV at −1. At a charge of 0 a carrier has a wide orbital, which in so small a cell gains up to 0.07 eV too much by exchange with itself, so it may be bound that much less."], "on DD-RSH-CAM": ["Our DFT code then relaxed the perfect cell and two of the defect's structures in DD-RSH-CAM, on the same lattice but without dispersion forces. The perfect cell's atoms hardly moved. The valence-band top is the perfect cell's highest level, moved by DD-RSH-CAM's step from its k-point to the true top, and the gap of 0.4 eV is DD-RSH-CAM's by our DFT code. Spin–orbit coupling is left out, and may narrow that gap by up to a few tenths of an eV. DD-RSH-CAM's share of exact exchange falls from 100% at short range to 7% at long range, which is the inverse of the crystal's electronic permittivity, and is half way between at 0.4 Å.", "A carrier is widely spread in the hybrid. In so small a cell such a hole's exchange with itself and the size correction tend to make its level too deep, and it may really be shallow.", "At each structure's end our DFT code searched for a lower electronic state, with the net spin free. The atoms were held in that search, so it can miss a state that is lower only once they have moved. For the states that count it found none more than 0.03 eV lower.", "With r²SCAN+rVV10, VASP also relaxed the states that are stable or nearly so in a larger supercell, of 128 atoms whose images lie 18.4 Å apart, and corrected them likewise. That changed their energies by +0.03 eV at 0 and −0.01 eV at −1. In that cell they and the perfect crystal were last relaxed with four k-points in place of one, which by itself changed their energies by up to 0.01 eV, except that a state with a trapped or a widely spread carrier kept one, and takes that change from a state without it. DD-RSH-CAM wasn't run in that cell, and its energies at those charges are given the same changes. Any other charge takes the change of the nearest one that was repeated.", "As the Fermi level rises through the gap, the defect's charge goes from 0 to −1. (0/−1) lies 0.15 eV above the valence-band top and 0.28 eV below the conduction-band bottom. No positive state was found to be stable in the gap.", "Counting from the valence-band top, the study from r²SCAN+rVV10's energies, in HSE06's gap of 0.4 eV, has (0/−1) at 0.07 eV. That puts (0/−1) 0.29 eV below HSE06's conduction-band bottom.", "At a charge of −1, it has 4 In at 2.75 Å, where Sb had 4 In at 2.82 Å. At a charge of 0, with one unpaired electron, it has 4 In at 2.76 to 2.80 Å, where Sb had 4 In at 2.82 Å.", "The defect's own relaxation in DD-RSH-CAM gained 0.01 eV at 0 and 0.00 eV at −1. At a charge of 0 a carrier has a wide orbital, which in so small a cell gains up to 0.11 eV too much by exchange with itself, so it may be bound that much less.", "The following capture's numbers are only for information, and aren't settled, since a carrier has a wide orbital, which so small a cell confines. At a charge of 0 the defect can capture an electron from the conduction-band bottom, which frees 0.28 eV. The atoms then move, by 1.2 amu^½ Å in mass-weighted distance, and give 0.05 eV to phonons, so the emission peaks at 0.23 eV. They relax too little within the cell for the phonons' energy to be told from noise, but by a classical estimate the band is 0.12 eV wide at half its height at 300 K. As it came, that energy is 20 meV, for a Huang–Rhys factor of 2.8, which is only for information. The two states' parabolas cross 0.24 eV up, which is the classical barrier to capture without light. Any error in DD-RSH-CAM's gap passes into these energies."]}, "run_times": ["HSE06 single point, with a search for lower states, in our DFT code (54 atoms): 195 s on 8 vCPUs (AMD EPYC).", "HSE06 relaxation, with a search for lower states, in our DFT code, 3 runs (54 atoms): 96 to 648 s each on 8 vCPUs (AMD EPYC).", "HSE06 band edges of the host in our DFT code (2 atoms): 6 s on 16 vCPUs (AMD EPYC).", "DD-RSH-CAM single point, with a search for lower states, in our DFT code, 2 runs (54 atoms): 255 to 363 s each on 8 vCPUs (AMD EPYC, Intel Xeon).", "DD-RSH-CAM relaxation, with a search for lower states, in our DFT code, 3 runs (54 atoms): 141 to 835 s each on 8 vCPUs (AMD EPYC).", "DD-RSH-CAM band edges of the host in our DFT code (2 atoms): 6 s on 16 vCPUs (AMD EPYC).", "HSE06 single point of a reference in our DFT code, 2 runs (2 atoms): 12 to 18 s each on 8 vCPUs (AMD EPYC).", "r²SCAN+rVV10 single point, with a search for lower states, in our DFT code, 3 runs (54 atoms): 46 to 178 s each on 8 vCPUs (AMD EPYC).", "r²SCAN+rVV10 single point of a reference in our DFT code, 2 runs (2 atoms): 5 to 7 s each on 8 vCPUs (Intel Xeon)."]}